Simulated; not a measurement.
{"formula": "CdBeTe2", "space_group": "I-42d", "property": "point defect", "of": {"defect": "Co on Cd's site"}, "method": {"name": "r²SCAN+rVV10 supercell at one k-point, searched from several starting structures in PBEsol, corrected for its size, and set against HSE06's band edges", "program": "VASP 6.6.1, with our DFT code for the band edges and the permittivity, and pydefect 0.10.1 for the correction", "known_error": "Twenty-nine levels of Ti to Cu, nearly all in tetrahedral semiconductors, were 0.2 eV from measured ones on average, but both in gaps of over 3.5 eV were 0.8 too high; formation energies were 0.5 eV off for Schottky and Frenkel pairs, nearly all in halides, and a like calculation of neutral oxygen vacancies was 0.8 eV off."}, "notes": ["Charges from +3 to −3 were calculated, in a supercell of 48 atoms whose images lie 11.4 Å apart. There, at one mean-value k-point, away from Γ, VASP relaxed 33 defect structures with PBEsol, and then, with r²SCAN+rVV10, the best at each charge that the defect held. A relaxation stops, often at its first step in the second functional, once it is predicted to gain under 4 meV more in the first or 8 meV in the second, and that gain is counted. One that runs out of steps may have up to 50 meV left. The size correction (after Kumagai and Oba) uses a static permittivity of 9.6 to 10.0 by axis.", "Where Co has a partly filled d or f shell, its levels are less sure, since r²SCAN misplaces such a shell.", "The remaining notes are on the crystal's structure and ground state.", "The gap in r²SCAN+rVV10 is typically 20 to 30% too narrow, by our tests.", "With spin–orbit coupling a gap in r²SCAN+rVV10 is usually too narrow, so it needn't be nearer the real one than the gap without."], "caution": "Some of these results are doubtful; see the notes after them.", "values": {"host_band_gap_eV": 2.73, "stable_charges": [0, -1], "transition_levels": [{"charges": "0/-1", "above_valence_band_eV": 1.5, "below_conduction_band_eV": 1.24}], "formation_energy_with_fermi_level_at_valence_band_top_eV": {"0": 0.46, "-1": 1.96, "-2": 5.31}, "formation_energy_with_fermi_level_in_mid_gap_eV": 0.46, "growth_for_these_energies": {"favours_the_defect": "most", "chemical_potentials_from_elements_at_0_K_eV": {"Co": 0.0, "Cd": -0.74}, "in_equilibrium_with": ["the phases into which the crystal would decompose, in its place", "elemental Co", "solid CdTe from the Materials Project", "solid CoTe₂ from the Materials Project"]}, "unpaired_electrons": {"0": 3, "-1": 2}, "capture_of_a_carrier": {"charge_before": -1, "captures": "hole", "zero_phonon_line_eV": 1.49, "relaxation_energy_eV": 0.17, "mean_phonon_energy_meV": 30, "huang_rhys_factor": 5.7, "classical_barrier_to_nonradiative_capture_eV": 2.52, "emission_peak_if_radiative_eV": 1.32, "emission_width_at_300_K_eV": 0.24}}, "structure": {"cell": {"a": 6.141, "c": 11.774}, "sites": [["Cd", "4a", 0, 0, 0], ["Be", "4b", 0, 0, 0.5], ["Te", "8d", 0.3002, 0.25, 0.125]], "relaxed_in": "r²SCAN+rVV10", "starting_structure": "a calculated one from the Alexandria database"}, "ground_state": {"method": "r²SCAN+rVV10", "program": "our DFT code", "energy_above_hull_meV_per_atom": 18, "magnetic_order": "none"}, "notes_on_the_results": {"notes": ["Aligned by the mean electrostatic potential, HSE06's valence-band top lies 0.25 eV below r²SCAN+rVV10's, and its conduction-band bottom 0.19 eV above r²SCAN+rVV10's, whose gap is 2.29 eV with the supercell's settings. These values leave out spin–orbit coupling, which narrows the ground state's gap by 0.26 eV. Unless it is said below, a deep level stays put while those edges move, so its depth changes by that edge's shift.", "At a charge of 0, with three unpaired electrons and 89% of the atoms' spin on one Co, it has 4 Te at 2.64 Å, where Cd had 4 Te at 2.81 Å. At a charge of −1, with two unpaired electrons and 97% of the atoms' spin on one Co, it has 4 Te at 2.60 to 2.66 Å, where Cd had 4 Te at 2.81 Å.", "These energies put the crystal 18 meV per atom above its competing phases of other formulas, which is within the functional's error, so it is taken as level with them, which narrows the chemical potentials' range or fixes them.", "At a charge of −1 the defect can capture a hole from the valence-band top, which frees 1.49 eV. The atoms then move, by 3.0 amu^½ Å in mass-weighted distance, and give 0.17 eV to phonons, so the emission peaks at 1.32 eV. Of that relaxation, 0.06 eV is the correction for the cell's size, mostly for the ions' polarisation beyond it. The motion and its forces are only those within the cell. By the forces that set off that motion, the phonons' mean energy is 30 meV, and so the Huang–Rhys factor is 5.7. That makes the band 0.17 eV wide at half its height in the cold, and 0.24 eV at 300 K. The two states' parabolas cross 2.5 eV up, which is the classical barrier to capture without light. Any error in HSE06's gap passes into these energies. Stiff modes rule the phonons' mean energy, so the Huang–Rhys factor is a lower bound. This isn't the light of a transition within Co's own d or f shells, which wasn't calculated. In our tests in GaN, this method's emission peaks were 0.15 to 0.9 eV too low.", "With the Fermi level at the valence-band top, the formation energy is 2.16 eV at a charge of +3 and 9.05 eV at −3. By these runs those charges are never stable, and in a larger cell the defect may not keep them.", "With the Fermi level less than 0.77 eV below the conduction-band bottom its energy is below zero, so it would form until it had pushed the Fermi level back.", "Only the nearest neighbours are listed, so longer bonds may be left out. HSE06 often makes so wide a gap too narrow, by a few tenths of an eV or, in the widest, by over 2 eV, so levels may lie further from one edge or both than is given, and one just inside the true gap may be missed. The edges' error also passes into the formation energies of charged states, and of those with a shallow or localised carrier."]}, "run_times": {"this_property": ["Our DFT code, r²SCAN single point, 2 runs (8 atoms): 7 s (75 k-points) and 13 s (200 k-points) on 4 vCPUs (AMD EPYC).", "Our DFT code, r²SCAN single point with band energies, 3 runs (8 atoms, 75 k-points): from 10 s (bands at 9 k-points) to 19 s (bands at 49 k-points) on 4 vCPUs (AMD EPYC), summing to 39 s.", "Our DFT code, HSE06 single point with band energies (8 atoms, 75 k-points, bands at 3 k-points): 84 s on 16 vCPUs (AMD EPYC).", "Our DFT code, r²SCAN single point with band energies (8 atoms, 5×5×5 k-mesh, bands at 4 k-points): 8 s on 4 vCPUs (AMD EPYC).", "Our DFT code, r²SCAN DFPT Γ-point phonons, permittivity and Born charges with their ground state (8 atoms, 75 k-points, further k-points of its own for the field's response): 38 s on 16 vCPUs (AMD EPYC).", "pydefect, finite-size charge corrections, 38 runs: 2 to 3 s each on 4 vCPUs, summing to 81 s.", "Its runs, timed or not, include those on the perfect crystal, and any on an element, but not those behind its hull of competing phases."]}}